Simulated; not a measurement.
{"formula": "Cs6Au3H2Cl", "space_group": "C2/m", "property": "relaxed structure and formation energy", "method": {"name": "r²SCAN+rVV10", "program": "our DFT code"}, "notes": ["A learned potential took the relaxation's first steps, and DFT finished it. No distortion of lower symmetry was looked for, except any that an order of spins or orbitals brings, so the crystal may be unstable against one.", "The values with spin–orbit coupling rest on a further run, with no atom moved. All the others leave it out. In our tests on six compounds, our DFT code and VASP differed by 0.01 eV per atom on average in the coupling's effect on the formation energy.", "The hull is built from a list of measured and predicted phases of these elements, in the same method. Most of those were relaxed by a learned potential and then loosely by DFT, which in a few left the potential's cell as it was.", "In our tests the cohesive energies of 22 transition metals missed by 0.4 eV per atom on average, and a compound carries its elements' errors in proportion.", "A label such as Cs1 counts that element's sites, in the structure's order.", "The formation energy is relative to bcc Cs, fcc Au, H₂ molecules and Cl₂ molecules.", "Our list of phases has no other structure of this formula, so none was compared.", "In our tests on compounds of Rh, Ir, Pd, Pt or Au with oxygen or a halogen, the gap in r²SCAN+rVV10 was typically 30 to 50% narrower than HSE06's, which may itself be too wide."], "values": {"formation_energy_eV_per_atom": -0.576, "energy_above_hull_meV_per_atom": 75, "cohesive_energy_eV_per_atom": 2.42, "band_gap_eV": 2.31, "gap_is_direct": false, "least_direct_gap_eV": 2.33, "density_g_per_cm3": 4.93, "volume_Å3_per_atom": 39.99, "magnetic_order": "none", "formation_energy_with_spin_orbit_eV_per_atom": -0.544, "band_gap_with_spin_orbit_eV": 2.26, "least_direct_gap_with_spin_orbit_eV": 2.27, "dimensions_of_bonding": 3, "is_polar": false, "nearest_neighbours_Å": {"Cs–H": 3.18, "Cs–Cl": 3.39, "Cs–Au": 3.48}, "neighbours": {"Cs1": "2 H at 3.29 Å, 1 Cl at 3.42 Å and 3 Au (1 at 3.54 and 2 at 3.60 Å)", "Cs2": "3 H (1 at 3.18 and 2 at 3.26 Å) and 3 Au at 3.58 Å", "Cs3": "1 H at 3.23 Å, 2 Cl at 3.39 Å and 3 Au (2 at 3.48 and 1 at 3.56 Å)", "Au1": "6 Cs (4 at 3.48 and 2 at 3.58 Å) [octahedron, angles 81 to 99°]", "Au2": "6 Cs at 3.54 to 3.60 Å [octahedron, angles 83 to 97°]", "H": "6 Cs at 3.18 to 3.29 Å [HCs₆ octahedron, angles 86 to 95°]", "Cl": "6 Cs (4 at 3.39 and 2 at 3.42 Å) [ClCs₆ octahedron, angles 85 to 95°]"}, "lowest_mixture_of_other_formulas": [{"formula": "CsAu", "space_group": "Cmcm", "share_of_atoms": 0.5, "formation_energy_eV_per_atom": -0.321, "structure_is_from": "Alexandria"}, {"formula": "CsH", "space_group": "Pm-3m", "share_of_atoms": 0.333, "formation_energy_eV_per_atom": -0.3, "structure_is_from": "the Materials Project"}, {"formula": "CsCl", "space_group": "Pm-3m", "share_of_atoms": 0.167, "formation_energy_eV_per_atom": -2.341, "structure_is_from": "the Materials Project"}], "energy_above_that_mixture_meV_per_atom": 75}, "structure": {"cell": {"a": 21.196, "b": 4.805, "c": 9.763, "beta": 105.16}, "sites": [["Cs", "4i", 0.167, 0, 0.6023], ["Cs", "4i", 0.1739, 0, 0.0622], ["Cs", "4i", 0.4869, 0, 0.2491], ["Au", "2a", 0, 0, 0], ["Au", "4i", 0.3395, 0, 0.675], ["H", "4i", 0.3292, 0, 0.1647], ["Cl", "2c", 0, 0, 0.5]], "relaxed_in": "r²SCAN+rVV10", "before_relaxation": {"source": "a calculated one from the Alexandria database", "space_group": "C2/m", "cell": {"a": 21.795, "b": 4.957, "c": 10.057, "beta": 104.67}, "sites": [["Cs", "4i", 0.1655, 0, 0.601], ["Cs", "4i", 0.1742, 0, 0.0644], ["Cs", "4i", 0.4898, 0, 0.2521], ["Au", "2a", 0, 0, 0], ["Au", "4i", 0.3364, 0, 0.6722], ["H", "4i", 0.3302, 0, 0.1637], ["Cl", "2c", 0, 0, 0.5]]}}, "notes_on_the_results": {"notes": ["The CsAu in the mixture lies 4 meV per atom below a measured form, which is in space group Pm-3m (COD 1517937).", "The CsH in the mixture lies 7 meV per atom below a measured form, which is in space group Fm-3m (COD 9008622).", "No moments survive from a start with parallel spins.", "The band gap is indirect, from the zone-boundary point k = (0.5, 0.5, 0) to the zone-boundary point k = (1, 0, 0). The least direct gap lies at the zone-boundary point k = (1, 0, 0). Here k is in the reciprocal axes of the conventional cell."], "on_the_method": {"known_error": "On compounds with a large volume per atom in our tests, it missed measured formation enthalpies by 0.06 eV per atom and volumes by 1.7% on average. Its competing phases and elements may have used any of our builds. Put on one zero, their energies agreed within 0.13 meV per atom in nine of ten, but about one magnetic run in fifty ended in another state."}}, "run_times": {"relaxation_and_ground_state": ["The learned potential PET-MAD, first guess at the structure, which DFT may not use (12 atoms): 7 s on 4 vCPUs (AMD EPYC).", "Our DFT code, r²SCAN+rVV10 single point, 2 runs (12 atoms): 13 s (15 k-points) and 29 s (24 k-points, spin-polarised) on 4 vCPUs (Intel Xeon).", "Our DFT code, r²SCAN+rVV10 relaxation, 2 runs (12 atoms): 12 s (96 k-points, 2 steps) and 16 s (24 k-points, 7 steps) on 16 vCPUs (Intel Xeon).", "Our DFT code, r²SCAN+rVV10 single point with band energies, 2 runs (12 atoms, 24 k-points): 16 s (bands at 49 k-points) and 17 s (bands at 74 k-points) on 16 vCPUs (Intel Xeon).", "Our DFT code, r²SCAN+rVV10+SOC single point with band energies (12 atoms, 15 k-points, bands at 7 k-points): 12 s on 16 vCPUs (Intel Xeon).", "Together these used 23 vCPU-minutes."]}}